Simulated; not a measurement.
{"formula": "Cu2InGaTe2Se2", "space_group": "C2", "property": "surface energy and band edges", "of": {"face": "(1 1 0)", "terminations": ["Te, with Ga at 0.79 Å beneath it as cut", "Cu, with Se at 0.62 Å beneath it as cut"]}, "method": {"name": "r²SCAN+rVV10 on a slab, with HSE06 for the band edges that are marked so", "program": "dft", "known_error": "In our tests on ten faces, ionisation energies were on average 0.4 eV off in HSE06 and 0.8 in r²SCAN, and up to 1.1 and 1.7 too low (MgO), and seven faces' affinities 0.3 and 0.4 eV off on average, and up to 0.9 and 1.2; the surface energy is untested."}, "notes": ["The cut breaks 5.2 Cu–Te (2.55 to 2.56 Å), 2.6 Cu–Se (2.41 Å) and 2.6 Ga–Se (2.47 Å) bonds per nm², for the two new faces together.", "The slab's two sides differ, so its energy and stress are their means, and any pair of numbers is in the order of the terminations.", "The slab is bare and stoichiometric. A learned potential (PET-OMat) chose its cut and starting positions, from which r²SCAN+rVV10 relaxed it, with its middle held. A reconstruction may have been missed.", "The remaining notes are on the crystal's structure and ground state.", "r²SCAN+rVV10 puts Cu's and Ag's filled d levels too high, so such a compound's gap is typically 0.6 to 1.1 eV too narrow, and can close.", "With spin–orbit coupling a gap in r²SCAN+rVV10 is usually too narrow, so it needn't be nearer the real one than the gap without."], "caution": "Some of these results are doubtful; see the notes after them.", "values": {"mean_surface_energy_J_per_m2": 0.53, "ionisation_energy_eV": [4.91, 4.95], "electron_affinity_eV": [4.56, 4.6], "ionisation_energy_hse06_eV": [5.28, 5.33], "electron_affinity_hse06_eV": [4.3, 4.36], "mean_tensile_surface_stress_averaged_over_directions_N_per_m": 0.1, "outer_atoms_move_out_from_slab_middle_A": [{"Te": 0.07}, {"Cu": -1.09}]}, "structure": {"cell": {"a": 8.336, "b": 11.744, "c": 5.893, "beta": 134.89}, "sites": [["Cu", "2a", 0, 0, 0], ["Cu", "2b", 0, 0.2748, 0.5], ["In", "2a", 0, 0.5055, 0], ["Ga", "2b", 0, 0.769, 0.5], ["Te", "4c", 0.2236, 0.1433, 0.9858], ["Se", "4c", 0.2354, 0.8826, 0.4725]], "relaxed_in": "r²SCAN+rVV10", "starting_structure": "a calculated one from the Materials Project", "slab": {"atoms": 32, "thickness_A": 21.1, "surface_cell": {"a": 5.89, "b": 7.2, "gamma": 65.9}}}, "ground_state": {"method": "r²SCAN+rVV10", "program": "dft", "energy_above_hull_meV_per_atom": 34, "magnetic_order": "none"}, "notes_on_the_results": {"notes": ["Relaxing forms new Cu–Cu bonds of 2.66 Å.", "It moves Cu atoms by up to 1.3 Å, so the values are of a face that has rearranged, and may no longer end as it was cut.", "The values leave out spin–orbit coupling, which takes the crystal's gap from 0.35 to 0.24 eV, and can move both band edges.", "Another cut of this face gives 0.53 J/m², as the mean of its two sides."]}, "run_times": {"this_property": ["The learned potential PET-OMat, first guess at the structure, which DFT may not use (8 atoms): 9 s on 4 vCPUs (AMD EPYC).", "The learned potential PET-OMat, screening and relaxations of candidate slabs, 3 runs (at most 128 atoms): from 56 s (1 face) to 7.4 min (14 faces) on 16 vCPUs (AMD EPYC), summing to 9.6 min.", "r²SCAN+rVV10 single point, 12 runs: from 19 s (8 atoms, 140 k-points) to 14 min (40 atoms, 16 k-points, cell with vacuum) on 4 vCPUs, summing to 34 min.", "r²SCAN+rVV10 single point, 2 runs (24 atoms, 20 k-points, cell with vacuum): 32 to 34 s each on 16 vCPUs (AMD EPYC).", "r²SCAN+rVV10 relaxation in a fixed cell, 4 runs (16 k-points, cell with vacuum): from 32 s (24 atoms, 5 steps) to 72 s (40 atoms, 6 steps) on 16 vCPUs (AMD EPYC), summing to 3.0 min.", "r²SCAN+rVV10 relaxation in a fixed cell, 2 runs (24 atoms, 16 k-points, cell with vacuum, 6 steps): 5 s each on one H100 GPU.", "r²SCAN+rVV10 single point with band energies (40 atoms, 16 k-points, bands at 20 k-points, cell with vacuum): 2.0 min on 16 vCPUs (AMD EPYC).", "r²SCAN+rVV10 single point with band energies (8 atoms, 112 k-points, bands at 1 k-point): 21 s on 4 vCPUs (AMD EPYC).", "HSE06 single point with band energies (8 atoms, 75 k-points, bands at 2 k-points): 37 s on 16 vCPUs (AMD EPYC).", "HSE06 single point (8 atoms, 75 k-points): 62 s on 16 vCPUs (AMD EPYC).", "r²SCAN+rVV10 single point with band energies (8 atoms, 75 k-points, bands at 1 k-point): 11 s on 4 vCPUs (AMD EPYC).", "r²SCAN+rVV10 single point with band energies, 4 runs (32 atoms, 20 k-points, bands at 29 k-points, cell with vacuum): 73 to 93 s each on 16 vCPUs (AMD EPYC), summing to 5.3 min.", "r²SCAN+rVV10 single point, 9 runs (cell with vacuum): from 12 s (24 atoms, 9 k-points) to 41 s (32 atoms, 20 k-points) on 16 vCPUs (AMD EPYC), summing to 3.5 min.", "HSE06 single point, 5 runs (24 atoms, 9 k-points, cell with vacuum): 65 s to 1.8 min each on 16 vCPUs (AMD EPYC), summing to 6.9 min.", "r²SCAN+rVV10 relaxation in a fixed cell, 4 runs (32 atoms, 16 k-points, cell with vacuum): from 48 s (5 steps) to 71 s (7 steps) on 16 vCPUs (AMD EPYC), summing to 4.1 min.", "Together these used 12 vCPU-hours and 11 s of an H100.", "These runs were for 5 cuts of its faces together."]}}